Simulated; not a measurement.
{"property": "XPS core-level shifts at a defect", "host": "germanium", "formula": "Ge", "space_group": "Fd-3m", "defect": "Ga on a site of Ge next to an interstitial Li", "symbol": "Ga_Ge–Li_i(0)", "charge": 0, "series": ["Core-level shifts of Ga in germanium", "Core-level shifts of Li in germanium", "Core-level shifts of the host's atoms around a guest on a site of Ge next to an interstitial Li in germanium"], "method": "Every value is calculated by DFT, and not measured, in the plane-wave PAW program VASP 6.6.1. The cell has 216 sites, on the measured lattice (at 298 K, doi:10.1107/S0021889875010965), with one mean-value k-point, a cutoff of 410 eV, a finer grid for the density than usual and the PAW files Ga_d_GW, Ge_GW and Li_GW. The Ge that gets a hole has Ge_d_GW instead, whose d shell is in the valence, both with the hole and without, but not in the relaxation or the table of atoms. The start is the lowest state of this charge in an earlier search of many sites, shapes and spins, in r²SCAN and HSE06. Its relaxation is in the meta-GGA r²SCAN, as a closed shell. That state's bonds, charges and core levels are used to choose at most three atoms, within 5.5 Å of the defect. On that structure, r²SCAN, the screened hybrid HSE06 and the GGA PBEsol give each one's binding energy as the difference of two total energies (ΔSCF), without and with a whole core hole. Its electron leaves the cell, the valence electrons relax, and the atoms and the other core electrons are held. The hole has no spin, and there is no spin–orbit coupling. Such an energy holds a constant of the PAW file, so only its shift is given, from a reference in the same supercell. Our own code aligns each cell with the perfect one by its far atoms' core levels, and takes out the potential of a charged defect's images, as Kumagai and Oba's point charges (Phys. Rev. B 89, 195205) in the crystal's calculated static permittivity. Bader charges are from critic2, with the smooth valence density summed in the whole density's basins, so they can differ from all-electron ones. The warm-ups start from neutral atoms' density, which in a charged cell draws a harmless warning from VASP's mixer (BRMIX).", "definitions": "A positive shift is to a higher binding energy. It's that between two peaks of one sample, with one Fermi level, in the limit of few defects. A defect that moves the Fermi level also moves all the peaks together, which isn't counted. A charged defect's own potential is counted, with no screening by free carriers or by a nearby defect of the other sign. The initial-state part is from the Kohn–Sham core level in the ground state, and the screening part is the rest, which is negative where the electrons screen the hole better than at the reference. The final state is the one that an SCF with a closed shell reached, and there are no satellites, widths or intensities. Few atoms lie beside a dilute defect, so a shift doesn't show that its peak could be seen. A small v is a vacancy.", "lab_check": "This method missed its lab check, whose mark was a mean miss of 25%. On 36 shifts of a host's atom with one or two known bonds changed, r²SCAN's mean miss was 0.63 eV, or 56% of the measured shifts' mean size (59% in HSE06 and 52% in PBEsol). Of the 34 that were measured at 0.3 eV or more, it gave 33 the right sign and 1 almost no shift, but it gave the smaller shift of Si–H in silicon the wrong sign. All are lines of O, C, Si, Ge or As, so no metal's line was checked, and none was measured at a lone defect in a bulk crystal. They are of the same bond at a surface, at an interface or in a film, where its strain, screening and charge differ. Our shift was too large in 13 of the 14 where our defect was charged (mostly O–H), and too small in 15 of the 22 where it was neutral. On 6 shifts between two forms of a guest, mostly in heavily doped or implanted samples, r²SCAN's mean miss was 2.55 eV (89%), with every sign right. Most of that miss is from two shifts in SiO₂ between forms of opposite charge, which it made about 2.5 times too large.", "known_error": "In our tests in r²SCAN, a cell about twice as large moved 35 shifts at 16 charged defects by a mean 0.02 eV (1.5% of their mean size) and at most 0.08, and 12 shifts at 6 neutral ones by a mean 0.04 eV (6%) and at most 0.15, at a deep defect in silicon. A cutoff of 600 eV with harder PAW files for the light elements moved 20 shifts by a mean 0.01 eV (0.7%). Like atoms' core levels in the perfect cells differ by up to 0.04 eV, and mostly by under 0.01, so a shift of under 0.1 eV means little. Searching 61 defects again, with three times the random moves, found a lower state at 7 of their 183 stable charges (4%).", "notes": ["With one k-point, atoms that should be alike beside a deep defect in silicon can differ in their places and shifts, and the most shifted of them is the one given. This host's narrow gap probably gives it the same error."], "lines": [{"line": "Ga 2p", "atom": "Ga1", "which": "the defect's own Ga", "neighbours_in_r²SCAN": "4 Ge at 2.39 to 2.48 Å and 1 Li at 2.49 Å", "Bader_charge_in_r²SCAN_e": 0.22, "against": "the line of Ga_Ge(-1) in the same crystal", "shift_eV": {"r²SCAN": 0.41, "HSE06": 0.42, "PBEsol": 0.37}, "agreement_between_methods": "The three methods agree on the sign. They span 0.05 eV, or 12% of their mean size.", "parts_in_r²SCAN_eV": {"initial_state": 0.43, "screening": -0.02}, "alignment_and_images_included_in_r²SCAN_eV": 0.16, "reference_sites_in_r²SCAN": [{"neighbours": "4 Ge at 2.42 to 2.43 Å", "Bader_charge_e": 0.34}]}, {"line": "Li 1s", "atom": "Li2", "which": "the defect's own Li", "neighbours_in_r²SCAN": "1 Ga at 2.49 Å and 9 Ge at 2.56 to 2.89 Å", "Bader_charge_in_r²SCAN_e": 0.84, "against": "the line of Li_i(+1) in the same crystal", "shift_eV": {"r²SCAN": -0.38, "HSE06": -0.37, "PBEsol": -0.34}, "agreement_between_methods": "The three methods agree on the sign. They span 0.04 eV, or 11% of their mean size.", "parts_in_r²SCAN_eV": {"initial_state": -0.38, "screening": 0.0}, "alignment_and_images_included_in_r²SCAN_eV": -0.15, "reference_sites_in_r²SCAN": [{"neighbours": "10 Ge at 2.53 to 2.86 Å", "Bader_charge_e": 0.84}]}, {"line": "Ge 2p", "atom": "Ge4", "which": "the Ge whose bonds the defect changes most, or one of several such, which is on or near a site of its own, 2.5 Å from the nearest part of the defect", "neighbours_in_r²SCAN": "3 Ge at 2.44 to 2.48 Å, 1 Ga at 2.47 Å and 1 Li at 2.78 Å", "Bader_charge_in_r²SCAN_e": -0.17, "against": "the line of Ge in the perfect crystal", "shift_eV": {"r²SCAN": -0.22, "HSE06": -0.22, "PBEsol": -0.19}, "agreement_between_methods": "The three methods agree on the sign. They span 0.03 eV, or 14% of their mean size.", "parts_in_r²SCAN_eV": {"initial_state": -0.2, "screening": -0.02}, "alignment_and_images_included_in_r²SCAN_eV": 0.01, "reference_sites_in_r²SCAN": [{"neighbours": "4 Ge at 2.45 Å", "Bader_charge_e": 0.0}]}], "structure_in_r²SCAN": {"shape": "One Ga lies on a 4-fold site of Ge, with 4 Ge at 2.39 to 2.48 Å and 1 Li at 2.49 Å. One Li lies between the sites, with 1 Ga at 2.49 Å and 9 Ge at 2.56 to 2.89 Å. Those two atoms are 2.49 Å apart.", "largest_force_eV_per_Å": 0.03, "triplet_above_the_closed_shell_at_this_structure_and_k_point_eV": 0.68, "nearest_and_most_shifted_atoms": {"columns": "atom, x, y and z (Å from the defect's middle), Bader charge (e), and initial-state shift (eV; Ga 2p, Ge 2p and Li 1s) from its own site in the perfect crystal, or for one of the defect's own atoms from its reference. The initial-state shifts of Ge are rough here, with the d shell frozen, which has moved them by up to 0.6 eV, or more than their size", "rows": ["Ga1 0.720 -0.720 -0.719 +0.22 +0.43", "Li2 -0.719 0.720 0.719 +0.84 -0.38", "Ge3 2.093 -2.103 -2.094 -0.08 -0.32", "Ge4 2.060 0.747 0.755 -0.17 -0.23", "Ge5 -0.755 0.747 -2.061 -0.17 -0.23", "Ge6 -0.753 -2.064 0.752 -0.16 -0.22", "Ge7 -2.223 2.222 -0.711 -0.14 +0.10", "Ge8 0.710 2.222 2.224 -0.14 +0.10", "Ge9 -2.225 -0.715 2.225 -0.13 +0.10", "Ge10 -0.767 3.606 0.767 -0.07 +0.13", "Ge11 -3.609 0.762 0.769 -0.07 +0.12", "Ge12 -0.769 0.762 3.609 -0.07 +0.12", "Ge13 3.488 -0.665 -3.489 +0.00 -0.07", "Ge14 3.490 -3.493 -0.661 +0.00 -0.08", "Ge15 0.661 -3.493 -3.491 +0.00 -0.08", "Ge16 3.475 2.181 -0.633 +0.00 -0.05"]}, "references": {"Ga_Ge(-1)": "One Ga lies on a 4-fold site of Ge, with 4 Ge at 2.42 to 2.43 Å.", "Li_i(+1)": "One Li lies between the sites, with 10 Ge at 2.53 to 2.86 Å."}, "primitive_cell_Å": ["0.0000 2.8289 -2.8289", "-2.8285 -2.8288 0.0000", "0.0000 2.8289 2.8289"], "supercell_matrix": [[3, 6, 3], [3, 0, 3], [3, 0, -3]], "nearest_image_Å": 17}, "run_times": ["r²SCAN relaxation in VASP, with core levels and a triplet's single point, 3 runs (216 to 217 atoms): 1,134 to 1,499 s each on 16 vCPUs (AMD EPYC).", "r²SCAN relaxation of the perfect cell in VASP, with core levels (216 atoms): 403 s on 16 vCPUs (AMD EPYC).", "r²SCAN single point in VASP, and its Bader charges in critic2, 4 runs (216 to 217 atoms): 751 to 1,285 s each on 16 vCPUs (AMD EPYC).", "r²SCAN single points without a core hole and with each, in VASP, from a semilocal warm-up, 5 runs (216 to 217 atoms): 1,022 to 1,364 s each on 16 vCPUs (AMD EPYC).", "HSE06 single point without a core hole, in VASP, from a semilocal warm-up, 6 runs (216 to 217 atoms): 1,335 to 3,227 s each on 16 vCPUs (AMD EPYC, Intel Xeon).", "HSE06 single point with a core hole, in VASP, from a semilocal warm-up, 6 runs (216 to 217 atoms): 1,292 to 2,298 s each on 16 vCPUs (AMD EPYC, Intel Xeon).", "PBEsol single points without a core hole and with each, in VASP, from a semilocal warm-up, 5 runs (216 to 217 atoms): 341 to 875 s each on 16 vCPUs (AMD EPYC, Intel Xeon).", "PBEsol single point without a core hole, in VASP, from a semilocal warm-up (216 atoms): 180 s on 16 vCPUs (AMD EPYC)."]}